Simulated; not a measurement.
{"formula": "YNi2Ge2", "space_group": "I4/mmm", "property": "dilute substitutional solute", "of": {"solute": "B", "on_the_site_of": "Ge"}, "method": {"name": "r²SCAN supercell, relaxed in a fixed cell and corrected for its strain", "program": "dft", "known_error": "In pure non-magnetic metals, plain r²SCAN missed 22 measured heats of solution by 0.13 eV on average and up to 0.5, 32 changes of volume by 0.6 Å³ and up to 3.8, with transition metals' the worst, and 18 bindings with a vacancy by 0.07 eV and up to 0.2, and all three heats at saturation were 0.3 to 0.7 eV too high; no compound was checked."}, "notes": ["One atom of B took the place of one of Ge in a supercell of 60 atoms that repeats every 9.9 Å, and the atoms were relaxed in the fixed cell."], "values": {"replaces": "Ge", "heat_of_solution_from_its_element_eV": -0.15, "chemical_potential_of_the_replaced_atom_for_that_heat_from_its_element_eV": -0.95, "heat_of_solution_at_saturation_eV": 0.49, "change_of_volume_Å3_per_solute_atom": -11.0}, "structure": {"cell": {"a": 4.042, "c": 9.736}, "sites": [["Y", "2a", 0, 0, 0], ["Ni", "4d", 0, 0.5, 0.25], ["Ge", "4e", 0, 0, 0.3703]], "relaxed_in": "r²SCAN", "starting_structure": "a calculated one from the Materials Project"}, "ground_state": {"method": "r²SCAN", "program": "dft", "energy_above_hull_meV_per_atom": 0, "magnetic_order": "none"}, "notes_on_the_results": {"notes": ["Its heat of solution on Ge is −0.15 eV, counted from α-rhombohedral B (space group R-3m), so dissolving it gives off heat. That is for the growth of the host that favours the solute most, with a chemical potential, counted from the element at 0 K, of −0.95 eV for Ge, in equilibrium with solid YNi₃Ge₂ from Alexandria and solid YNiGe from the Materials Project. At saturation the heat on Ge is 0.49 eV, with chemical potentials, counted from the elements at 0 K, of −0.53 eV for B and −0.84 eV for Ge, in equilibrium with solid YNi₂B₂ from the Materials Project. The higher the heat at saturation, the less dissolves there. The other elements' sites weren't calculated, and may be cheaper.", "Relaxing moves the nearest atoms: 4 Ni by 0.26 Å inwards on average; 1 Ge by 0.22 Å inwards. The B ends 0.04 Å off the site, and as nearest neighbours has 4 Ni at 2.06 Å and 1 Ge at 2.34 Å. By the cell's stress and the host's bulk modulus, each atom of B would shrink the crystal by 11.0 Å³, or 69% of a mean atom's volume. For the fixed cell's strain, 0.03 eV has been taken off its energy there. For a large misfit, larger cells changed the heats by up to 0.2 eV in our three tests, and may change them by more. This state has no moments, and no run started with one on the solute.", "No site between the atoms was calculated, and B usually prefers one in a metal. The cell was relaxed again after the B had been pushed 0.3 Å off its place, so that no symmetry could hold it. That gained no more than 0.02 eV. A lower form may still have been missed. Zero-point motion and the entropy of vibrations are left out."]}, "run_times": {"this_property": ["Choice of a supercell: 2 s on 16 vCPUs (AMD EPYC).", "r²SCAN single point, 3 runs (5 atoms, 2,100 k-points): 44 to 49 s each on 4 vCPUs (AMD EPYC), summing to 2.4 min.", "r²SCAN single point, 2 runs (60 atoms): 1.7 min (18 k-points, spin-polarised) and 5.7 min (175 k-points) on 16 vCPUs (AMD EPYC).", "r²SCAN relaxation in a fixed cell, 3 runs (60 atoms, 18 k-points): from 69 s (5 steps) to 84 s (7 steps) on 16 vCPUs (AMD EPYC), summing to 3.9 min.", "Together these used 3.2 vCPU-hours.", "Its runs, timed or not, include those on the perfect crystal, but not any shared ones behind its elements' energies and its competing phases."]}}